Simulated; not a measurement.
{"formula": "Ni15PtZn4", "space_group": "P4/mmm", "property": "magnetic ground state among collinear orders", "method": {"name": "r²SCAN", "program": "dft", "known_error": "On metals of V to Ni other than oxides and halides in our tests, it told rightly whether a magnet has a net moment or is an antiferromagnet in 82 of 96, made strong magnets' net moments 14% too large on average, and gave moments to 13 of 22 that have no magnetic order. Its competing phases and elements may have used any of our builds. Put on one zero, their energies agreed within 0.13 meV per atom in nine of ten, but about one magnetic run in fifty ended in another state."}, "notes": ["The moments are spins alone, and a site's is that within a sphere whose radius is about 0.4 of its atom's shortest bond.", "A label such as Ni1 counts that element's sites, in the structure's order.", "The values with spin–orbit coupling rest on a further run, with no atom moved and the spins started along c. All the others leave it out.", "Moments that are too large can reverse the polarisation's sign, as they do in iron.", "In our tests r²SCAN made most magnetic metals' net moments too large, a few by over half. A weak moment can be several times too large, and even a large one may not be real."], "caution": "Some of these results are doubtful; see the notes after them.", "structure": {"cell": {"a": 3.564, "c": 17.606}, "sites": [["Ni", "1a", 0, 0, 0], ["Ni", "2e", 0, 0.5, 0.5], ["Ni", "2g", 0, 0, 0.2028], ["Ni", "2g", 0, 0, 0.401], ["Ni", "4i", 0, 0.5, 0.1034], ["Ni", "4i", 0, 0.5, 0.3021], ["Pt", "1c", 0.5, 0.5, 0], ["Zn", "2h", 0.5, 0.5, 0.2039], ["Zn", "2h", 0.5, 0.5, 0.4011]], "relaxed_in": "r²SCAN", "starting_structure": "a calculated one from the Alexandria database"}, "values": {"magnetic_order": "ferromagnetic", "kind_of_order_is_decided_in_this_method": true, "net_moment_μB_per_formula_unit": 8.01, "magnetisation_T": 0.42, "site_moments_μB": {"Ni1": 0.73, "Ni2": 0.5, "Ni3": 0.56, "Ni4": 0.53, "Ni5": 0.67, "Ni6": 0.5, "Pt": 0.36, "Zn1": -0.03}, "spin_polarisation_at_fermi_level_percent": -53, "with_spin_orbit": {"sizes_of_spin_moments_μB": {"Ni": {"from": 0.47, "to": 0.7}, "Pt": 0.32}, "net_spin_moment_μB_per_formula_unit": 7.47}, "without_it_on_the_same_k_points": {"sizes_of_spin_moments_μB": {"Ni": {"from": 0.47, "to": 0.73}, "Pt": 0.34}, "net_spin_moment_μB_per_formula_unit": 7.52}, "list_of_orders": [{"order": "parallel spins", "energy_meV_per_magnetic_atom": 0}, {"order": "spins opposed in none of the Ni2–Ni4 pairs at 2.49 Å, none of the Ni3–Ni5 pairs at 2.50 Å, none of the Ni5–Ni5 pairs at 2.52 Å and all of the Ni3–Ni4 pairs at 3.49 Å (0.6 μB on only 73% of the Ni)", "energy_meV_per_magnetic_atom": 14.5}, {"order": "spins opposed in none of the Ni2–Ni4 pairs at 2.49 Å, all of the Ni3–Ni5 pairs at 2.50 Å, none of the Ni5–Ni5 pairs at 2.52 Å and none of the Ni3–Ni4 pairs at 3.49 Å", "energy_meV_per_magnetic_atom": 18.6}]}, "ground_state": {"method": "r²SCAN", "program": "dft", "energy_above_hull_meV_per_atom": 41}, "notes_on_the_results": {"notes": ["By their coarse meshes of k-points, the list's energies can be several meV off.", "The polarisation is averaged over about 0.1 eV, and is negative since it favours the minority spin.", "This is the lowest state found from 51 collinear starts. The list's distances and energies, per Ni, are from rougher runs with fewer k-points, on the structure relaxed from parallel spins. With the two compared states relaxed and with the full k-points, the best other state lies 13.4 meV per Ni higher. The list leaves out further states, from +47 up."]}}